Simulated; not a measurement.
{"formula": "Rb3Nd2TbO6", "space_group": "C2/m", "property": "relaxed structure and formation energy", "method": {"name": "r²SCAN", "program": "our DFT code", "known_error": "On compounds of trivalent lanthanides with 4f in the core in our tests, it missed measured volumes by 1.5% and five formation enthalpies by 0.1 eV per atom on average. Its competing phases and elements may have used any of our builds. Put on one zero, their energies agreed within 0.13 meV per atom in nine of ten, but about one magnetic run in fifty ended in another state."}, "notes": ["A learned potential took the relaxation's first steps, and DFT finished it. No distortion of lower symmetry was looked for, except any that an order of spins or orbitals brings, so the crystal may be unstable against one.", "The hull is built from a list of measured and predicted phases of these elements, in the same method. Most of those were relaxed by a learned potential and then loosely by DFT, which in a few left the potential's cell as it was.", "A label such as Rb1 counts that element's sites, in the structure's order.", "The formation energy is relative to bcc Rb, double hcp Nd, hcp Tb (taken without spin, though weak 5d moments would lower that metal by about 20 meV per atom in r²SCAN with 4f frozen) and O₂ molecules.", "Our list of phases has no other structure of this formula, so none was compared.", "Nd and Tb are calculated as trivalent, with their 4f electrons held in the core, so those moments and levels are left out. Their PAW files are pslibrary's, regenerated with an added f projector that was set by agreement with VASP.", "Holding 4f in the core leaves false steps in formation energy from one lanthanide to the next. In our tests against measurement, and relative to La₂O₃, the sesquioxides in plain r²SCAN are bound too weakly by 0.4 eV for each Pr, 0.25 for Nd and 0.1 for Sm, and too strongly by up to 0.1 for Tb to Er and 0.2 for Tm. Gd's and Lu's, with 4f in the valence, are 0.15 and 0.2 too weak on that scale. The steps are smaller in alloys. The energy above the hull mostly cancels these steps. A frozen 4f shell overstates the lanthanides' contraction. In our r²SCAN tests against measured cells, insulators' volumes were typically 2% too large with Pr or Nd and 1 to 2% too small with Dy to Tm, against 0.5% too large with Y, La or Lu. Tb's filled 4f level can really lie above the anions' bands, and narrow the gap greatly. Tb₂O₃'s measured optical gap is 3.8 eV (quoted by Gillen et al., arXiv:1208.0503), while in our test HSE06 gave 5.1 with Tb's 4f shell frozen.", "The gap in r²SCAN is usually too narrow, unless a real 4f level lies inside it."], "values": {"formation_energy_eV_per_atom": -2.839, "energy_above_hull_meV_per_atom": 4, "band_gap_eV": 3.89, "gap_is_direct": false, "least_direct_gap_eV": 3.96, "density_g_per_cm3": 6.03, "volume_Å3_per_atom": 18.35, "magnetic_order_without_4f_moments": "none", "dimensions_of_bonding": 3, "is_polar": false, "nearest_neighbours_Å": {"Tb–O": 2.34, "Nd–O": 2.42, "Rb–O": 2.92}, "neighbours": {"Rb1": "6 O (4 at 2.93 and 2 at 2.99 Å)", "Rb2": "6 O (2 at 2.92, 2 at 2.93 and 2 at 3.00 Å)", "Nd": "6 O at 2.42 Å [NdO₆ octahedron, angles 80 to 98°]", "Tb": "6 O at 2.34 Å [TbO₆ octahedron, angles 83 to 97°]", "O1": "1 Tb at 2.34 Å, 2 Nd at 2.42 Å and 3 Rb (2 at 2.92 and 1 at 2.99 Å)", "O2": "1 Tb at 2.34 Å, 2 Nd at 2.42 Å and 3 Rb (2 at 2.93 and 1 at 3.00 Å)"}, "shortest_distances_of_other_pairs_Å": {"Rb–Rb": 3.57, "Nd–Nd": 3.6, "Nd–Tb": 3.6, "Rb–Tb": 3.87, "Rb–Nd": 3.88}, "lowest_mixture_of_other_formulas": [{"formula": "RbNdO2", "space_group": "R-3m", "share_of_atoms": 0.667, "formation_energy_eV_per_atom": -2.788, "structure_is_from": "the Materials Project"}, {"formula": "RbTbO2", "space_group": "R-3m", "share_of_atoms": 0.333, "formation_energy_eV_per_atom": -2.951, "structure_is_by_analogy": true}], "energy_above_that_mixture_meV_per_atom": 4}, "structure": {"cell": {"a": 6.232, "b": 10.794, "c": 6.867, "beta": 107.6}, "sites": [["Rb", "2a", 0, 0, 0], ["Rb", "4g", 0, 0.3344, 0], ["Nd", "4h", 0, 0.1667, 0.5], ["Tb", "2d", 0, 0.5, 0.5], ["O", "4i", 0.2363, 0, 0.6805], ["O", "8j", 0.222, 0.3381, 0.6804]], "relaxed_in": "r²SCAN", "before_relaxation": {"source": "a calculated one from the Alexandria database", "space_group": "C2/m", "cell": {"a": 6.278, "b": 10.874, "c": 6.923, "beta": 107.59}, "sites": [["Rb", "2a", 0, 0, 0], ["Rb", "4g", 0, 0.3344, 0], ["Nd", "4h", 0, 0.1667, 0.5], ["Tb", "2d", 0, 0.5, 0.5], ["O", "4i", 0.2351, 0, 0.6792], ["O", "8j", 0.2221, 0.3377, 0.6792]]}}, "notes_on_the_results": {"notes": ["Through its 6 O, Nd shares edges with 3 Nd and 3 Tb. Through its 6 O, Tb shares edges with 6 Nd. That count leaves out Rb.", "No moments survive from a start with parallel spins.", "The band gap is indirect, from Γ to the zone-boundary point k = (0, 1, 0). The least direct gap lies at the zone-boundary point k = (0.5, 0.5, −0.5). Here k is in the reciprocal axes of the conventional cell."]}, "run_times": {"relaxation_and_ground_state": ["The learned potential PET-OMat, first guess at the structure, which DFT may not use (12 atoms): 7 s on 4 vCPUs (Intel Xeon).", "Our DFT code, r²SCAN single point, 2 runs (12 atoms): 7 s (45 k-points, spin-polarised) and 11 s (180 k-points) on 4 vCPUs (AMD EPYC).", "Our DFT code, r²SCAN relaxation (12 atoms, 45 k-points, 6 steps): 9 s on 4 vCPUs (AMD EPYC).", "Our DFT code, r²SCAN single point with band energies (12 atoms, 45 k-points, bands at 97 k-points): 7 s on 16 vCPUs (Intel Xeon).", "Our DFT code, r²SCAN single point with band energies, 2 runs (12 atoms, 45 k-points): 8 s (bands at 48 k-points) and 8 s (bands at 45 k-points) on 4 vCPUs (AMD EPYC).", "Together these used 5.2 vCPU-minutes."]}}